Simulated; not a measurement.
{"formula": "Sc2MgRh", "space_group": "Immm", "property": "orbital make-up of the electronic states", "method": {"name": "r²SCAN, with Löwdin's projections of the states", "program": "our DFT code", "known_error": "In our tests on 61 crystals, our DFT code and VASP agreed within 0.05 eV on a centre and 1 point on a share nine times in ten, but another choice of orbitals often changes a share by 10 to 60% of itself, and typically moves a centre by 0.1 eV, or by 0.3 for an early metal's d and 0.7 for a metal's p."}, "notes": ["Our DFT code projects the states on free atoms' orbitals, made orthogonal by Löwdin's method, and our own script averages over energy, so counts and shares are approximate.", "A shell's centre is the mean energy of the middle 80% of its filled states, over all its element's atoms, and its marks are the means around their 10% and 90% points. Its count includes its share of the bonds, so a formally empty shell has one too.", "Energies are from the Fermi level, and states are counted down to −12 eV, or −17 for Sc 3d. A shell may have gaps between its marks, so its centre is a mean and needn't be a level. Weight in a distant band can pull a mark far out, and the centre too.", "Densities of states are of both spins, and are converged to about 5%, except beside narrow peaks and in dips. Those at the Fermi level are averaged over about 0.1 eV, so beside a steep edge they take in its tail.", "The rest of the states lies in shells that aren't named, such as most elements' outer s, or in no orbital, as between the atoms. Most metals' empty p shells aren't projected on, so their neighbours' counts and shares take in part of that weight.", "The d shell of Sc is wide enough to take in part of the neighbours' states, so its weight in the filled states and at the Fermi level can be too high."], "caution": "The crystal's structure or ground state is in some doubt; see the notes after the results.", "values": {"filled_shells": {"Sc 3d": {"electrons_per_atom": 2.0, "centre_eV": -1.59, "lower_mark_eV": -3.4, "upper_mark_eV": -0.2}, "Rh 4d": {"electrons_per_atom": 8.5, "centre_eV": -2.7, "lower_mark_eV": -3.5, "upper_mark_eV": -1.8}}, "states_at_the_fermi_level_per_eV_per_atom": 0.5, "mean_states_per_eV_per_atom_in_ranges_from_the_fermi_level": {"−1.5 to 0 eV": 0.65, "−0.3 to 0 eV": 0.78, "0 to 0.3 eV": 0.36, "0 to 1.5 eV": 0.73}, "shares_at_the_fermi_level_percent": {"Sc 3d": 60, "Rh 4d": 10, "the rest": 30}, "states_at_the_fermi_level_per_eV_per_atom_of_its_element": {"Sc 3d": 0.59, "Rh 4d": 0.2}}, "structure": {"cell": {"a": 3.672, "b": 5.015, "c": 8.635}, "sites": [["Sc", "4i", 0, 0, 0.2928], ["Mg", "2b", 0, 0.5, 0.5], ["Rh", "2d", 0.5, 0, 0.5]], "relaxed_in": "r²SCAN", "starting_structure": "a calculated one from the Alexandria database"}, "ground_state": {"method": "r²SCAN", "program": "our DFT code", "energy_above_hull_meV_per_atom": 88, "magnetic_order": "none"}, "notes_on_the_results": {"notes": ["Within 1.5 eV of the Fermi level the density of states, per eV and atom and averaged over about 0.1 eV, is highest (1.17) at +1.45 eV. Within 1.5 eV of the Fermi level it is lowest (0.35) at +0.15 eV.", "The remaining notes are on the crystal's structure and ground state.", "Another structure of this formula, one from Alexandria in space group P4/mmm, lies 78 meV per atom below the crystal."]}, "run_times": {"this_property": ["Our DFT code, r²SCAN single point with density of states (4 atoms, 11×11×11 k-mesh, 19×19×19 k-mesh for the density of states): 21 s on 16 vCPUs (Intel Xeon)."]}}